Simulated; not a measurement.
{"formula": "Ba7Hf(BO3)6", "space_group": "R-3", "property": "spin–orbit splittings at the band edges", "method": {"name": "r²SCAN with spin–orbit coupling", "program": "dft", "known_error": "In our tests on 11 semiconductors with no atom heavier than tellurium, r²SCAN's split-off energies were typically 5% under the measured ones (in Carrier and Wei, arXiv:cond-mat/0403409), while its gaps are usually too narrow, and its spin splittings have had only one test against measurement (Sakano et al., arXiv:1205.3005)."}, "notes": ["The bands, and so the gap, were made self-consistent with spin–orbit coupling, with no atom moved.", "The crystal has an inversion, which with time reversal keeps every level twofold, so no band's spins are split.", "Coordinates of k are in the reciprocal axes of the conventional cell.", "The remaining notes are on the crystal's structure and ground state.", "The gap in r²SCAN is typically 20 to 30% too narrow, by our tests."], "caution": "Some of these results are doubtful; see the notes after them.", "structure": {"cell": {"a": 13.14, "c": 9.674}, "sites": [["Ba", "3a", 0, 0, 0], ["Ba", "18f", 0.0392, 0.4669, 0.3082], ["Hf", "3b", 0, 0, 0.5], ["B", "18f", 0.0582, 0.1944, 0.2487], ["O", "18f", 0.0038, 0.2541, 0.2043], ["O", "18f", 0.0373, 0.1483, 0.3847], ["O", "18f", 0.0435, 0.8654, 0.1685]], "relaxed_in": "r²SCAN", "starting_structure": "a guess, made by putting other elements into another crystal's structure, and relaxing or resizing it with learned potentials"}, "values": {"r²SCAN_gap_without_the_coupling_eV": 4.9, "r²SCAN_gap_with_the_coupling_eV": 4.89, "valence_top_at": "near k = (0.17, 0.5, 0.17)", "conduction_bottom_at": "Γ", "valence_spin_splitting_meV": 0, "valence_spin_splitting_coefficient_α_eV_Å": 0, "conduction_spin_splitting_meV": 0, "conduction_spin_splitting_coefficient_α_eV_Å": 0}, "ground_state": {"method": "r²SCAN", "program": "dft", "energy_above_hull_meV_per_atom": 0, "magnetic_order": "none"}, "notes_on_the_results": {"notes": ["Without the coupling, the conduction edge at Γ has three levels within 264 meV. With it, the second pair of levels there lies 226 meV higher than the first, and the third 320 meV higher. The closest fit to one threefold level has a split-off energy of 122 meV, with the reverse of the coupling's sign in p orbitals. That doesn't count as a value, since unrelated levels can fit an energy so far under their spread by chance.", "Without the coupling, the valence edge isn't a threefold level that lies clear of the other bands, so it gets no split-off energy."]}, "run_times": {"this_property": ["r²SCAN+SOC single point with band energies (32 atoms, 3×3×3 k-mesh, with a search for the band edges over many further k-points): 27 s on 16 vCPUs (AMD EPYC)."]}}